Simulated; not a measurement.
{"formula": "La2BiO2", "space_group": "I4/mmm", "property": "core-level binding energy in X-ray photoemission", "of": {"line": "Bi 4f7/2"}, "method": {"name": "HSE06 without the valence electrons' spin–orbit coupling, with a core electron lifted to the Fermi level on one atom in a supercell of 45 atoms, and the valence electrons relaxed (ΔSCF)", "program": "dft", "known_error": "In our tests without moments, this calculation in HSE06 put 15 measured lines of elements past Ti too low by 0.4 to 2.8 eV, so only differences between one element's crystals should be set against measurements."}, "notes": ["The energies are the calculation's own, with no measured line to set their scale. In the supercell, the DFT code's search for a lower state of the electrons was off. Satellites, vibrations and surfaces are left out."], "values": {"binding_energy_from_the_fermi_level_eV": 154.48, "counted_from": "the Fermi level"}, "structure": {"cell": {"a": 4.077, "c": 14.239}, "sites": [["La", "4e", 0, 0, 0.3353], ["Bi", "2a", 0, 0, 0], ["O", "4d", 0, 0.5, 0.25]], "relaxed_in": "r²SCAN", "starting_structure": "a calculated one from the Materials Project"}, "ground_state": {"method": "r²SCAN", "program": "dft", "energy_above_hull_meV_per_atom": 0, "magnetic_order": "none"}, "notes_on_the_results": {"notes": ["The same calculation in plain r²SCAN gives 155.73 eV. Part of that difference is the core's own, and alike in all of the element's crystals.", "The energies include −0.10 eV, by which a finer search of the k-points moves their zero in the ground state's own functional."]}, "run_times": {"this_property": ["HSE06 single point (5 atoms, 243 k-points): 37 s on 16 vCPUs (AMD EPYC).", "HSE06 ΔSCF core-level binding energy from a ground state and a spin-polarised core-hole run (45 atoms, 3×3×3 k-mesh): 13 min on 32 vCPUs (AMD EPYC).", "r²SCAN single point (5 atoms, 243 k-points): 6 s on 4 vCPUs (AMD EPYC).", "r²SCAN ΔSCF core-level binding energy from a ground state and a spin-polarised core-hole run (45 atoms, 3×3×3 k-mesh): 67 s on 16 vCPUs (AMD EPYC).", "Together these used 7.5 vCPU-hours."]}}